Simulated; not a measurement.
{"formula": "TmCd", "space_group": "Pm-3m", "property": "sound speeds, the Debye temperature, and rough estimates of the thermal conductivity", "method": {"name": "Christoffel's equation for sound, starting from the crystal as relaxed in r²SCAN", "program": "dft", "run_in": "r²SCAN", "by_quantity": ["Debye temperature, longitudinal speed of sound, transverse speed of sound: r²SCAN, from the elastic constants"], "in_general": "The elastic constants, from strained cells in the ground state's own method, give the speeds and the Debye temperature. Cahill's model gives the conductivity of a glass, and Slack's formula a rough one for the crystal, with no scattering calculated and the anharmonicity guessed from Poisson's ratio. In our test on 51 measured crystals, with r²SCAN's elastic constants, Slack's was typically off by a factor of 2.6, either way. The ground state's own program gives the stresses. Our own scripts fit the elastic constants to them, and apply the published formulas.", "caveats": ["Our PAW files hold the 4f electrons of Tm in the core, as those of a trivalent ion, so its 4f moments and levels are left out unless a method treats that shell by name."]}, "values": {"longitudinal_sound_speed_of_a_polycrystal_in_km/s": 3.41, "shear_sound_speed_of_a_polycrystal_in_km/s": 1.86, "Debye_mean_of_the_sound_speeds_in_km/s": 2.03, "highest_sound_speed_in_any_direction_in_km/s": 3.78, "lowest_sound_speed_in_any_direction_in_km/s": 1.32, "acoustic_impedance_of_a_polycrystal_in_MRayl": 32.3, "Debye_temperature_from_the_elastic_constants_in_K": 207, "least_lattice_thermal_conductivity_at_300_K_by_Cahill's_model_in_W/(m_K)": 0.45, "lattice_thermal_conductivity_at_300_K_by_Slack's_formula_in_W/(m_K)": null}, "structure": {"cell": {"a": 3.668}, "sites": [["Tm", "1a", 0, 0, 0], ["Cd", "1b", 0.5, 0.5, 0.5]], "relaxed_in": "r²SCAN", "starting_structure": "a measured one from the Crystallography Open Database"}, "notes_on_the_results": {"notes": ["Sound, from the elastic constants by the DFT code's r²SCAN: in a polycrystal 3.41 km/s lengthwise and 1.86 in shear, from a bulk modulus of 66.6 GPa, a shear modulus of 32.8 GPa and a density of 9.47 g/cm³. Its acoustic impedance is 32.3 MRayl.", "The three waves' speeds in km/s are 3.06, 2.33 and 2.33 along a. Over all directions they range from 1.32 to 3.78.", "Debye temperature: 207 K, from a mean speed of 2.03 km/s, which is over the single crystal's directions and weights the slowest waves most.", "Cahill's model gives 0.45 W/(m K) at 300 K for the conductivity that its lattice would have as a glass, which is roughly the least that it could have.", "In r²SCAN it is a metal, whose electrons carry and scatter heat, so Slack's estimate is left out."]}, "run_times": {"this_calculation": ["r²SCAN relaxation in a fixed cell for the elastic constants, 2 runs (2 atoms, 22×22×22 k-mesh, 1 step): 17 to 25 s each on 16 vCPUs."]}}